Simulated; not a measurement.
{"formula": "Ba3SrNb2O9", "space_group": "P6_3/mmc", "property": "elastic stiffness", "method": {"name": "r²SCAN, from the stresses under small strains with the atoms relaxed, at 0 K", "program": "dft", "known_error": "In our tests of r²SCAN on semiconductors and insulators without moments, the bulk modulus was typically 6% from the measured one (167 crystals), and the shear modulus 4%, mostly too high (57)."}, "notes": ["The remaining notes are on the crystal's structure and ground state.", "A real form can lie above another if it is made at high pressure or temperature. DFT can also misrank two forms, as r²SCAN puts rutile above anatase, and hcp Co above bcc.", "In a wide-gap oxide of Ti, V, Nb, Ta, Mo or W, the gap in r²SCAN is typically 0 to 15% below the measured edge of absorption, by our tests."], "caution": "Some of these results are doubtful; see the notes after them.", "values": {"bulk_modulus_GPa": null, "shear_modulus_GPa": null, "young_modulus_GPa": null, "poisson_ratio": null, "elastically_stable": null, "elastic_constants_GPa": null, "density_g_per_cm3": 5.53}, "structure": {"cell": {"a": 6.022, "c": 15.871}, "sites": [["Ba", "2b", 0, 0, 0.25], ["Ba", "4f", "1/3", "2/3", 0.1257], ["Sr", "2a", 0, 0, 0], ["Nb", "4f", "1/3", "2/3", 0.6559], ["O", "6h", 0.5167, 0.0334, 0.25], ["O", "12k", 0.1728, 0.3456, 0.6026]], "relaxed_in": "r²SCAN", "starting_structure": "a calculated one from the Materials Project"}, "ground_state": {"method": "r²SCAN", "program": "dft", "energy_above_hull_meV_per_atom": 13, "magnetic_order": "none"}, "notes_on_the_results": {"notes": ["A strain of about 1% moves atoms by up to 0.65 Å, and that cell ends about 4 meV per atom below the relaxed crystal. So the crystal is unstable, or only a small barrier keeps it from a lower structure, and there are no reliable elastic constants. Atoms of the site O2, counting that element's sites in the structure's order, move furthest, one of them roughly along [1−11], under the strain ε₁ = +0.3%, ε₂ = +0.8%, ε₄ = +0.8%, ε₅ = −1.3%, ε₆ = +0.9% (x along a and y in the plane of a and b).", "A linear fit to the stresses all the same gives, in GPa, C₁₁ = 159, C₁₂ = 59.5, C₁₃ = 54.6, C₃₃ = 127, C₄₄ = 31.9 (atoms relaxed under strains of about 1%, x along a and y in the plane of a and b). Hill's mean of those gives a bulk modulus of 86.3 GPa and a shear modulus of 40.3 GPa. These numbers may be far off, and don't count as results.", "That fit includes the lower structure's stress, so its numbers aren't this crystal's.", "The remaining notes are on the crystal's structure and ground state.", "The crystal lies 13 meV per atom above another structure of this formula, a measured one (COD 2020161) in space group P6_3/m."]}, "run_times": {"this_property": ["r²SCAN relaxation in a fixed cell for the elastic constants, 4 runs (30 atoms, 50 k-points): from 20 s (5 steps) to 69 s (12 steps) on 16 vCPUs (AMD EPYC), summing to 2.8 min."]}}